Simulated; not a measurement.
{"formula": "CoSb2O6", "space_group": "P4_2/mnm", "property": "sound speeds, the Debye temperature, and rough estimates of the thermal conductivity", "method": {"name": "Christoffel's equation for sound, starting from the crystal as relaxed in optB88-vdW", "program": "VASP 6.6.1", "run_in": "optB88-vdW", "by_quantity": ["Debye temperature, longitudinal speed of sound, transverse speed of sound: optB88-vdW, from the elastic constants"], "in_general": "The elastic constants, from strained cells in the ground state's own method, give the speeds and the Debye temperature. Cahill's model gives the conductivity of a glass, and Slack's formula a rough one for the crystal, with no scattering calculated and the anharmonicity guessed from Poisson's ratio. In our test on 51 measured crystals, with r²SCAN's elastic constants, Slack's was typically off by a factor of 2.6, either way. The ground state's own program gives the stresses. Our own scripts fit the elastic constants to them, and apply the published formulas.", "caveats": ["The ground state's runs didn't search the filling of the open d or f shell, so a state of lower energy, perhaps with a gap, may have been missed."]}, "values": {"longitudinal_sound_speed_of_a_polycrystal_in_km/s": 6.71, "shear_sound_speed_of_a_polycrystal_in_km/s": 3.64, "Debye_mean_of_the_sound_speeds_in_km/s": 3.98, "highest_sound_speed_in_any_direction_in_km/s": 7.51, "lowest_sound_speed_in_any_direction_in_km/s": 2.41, "acoustic_impedance_of_a_polycrystal_in_MRayl": 42.4, "Debye_temperature_from_the_elastic_constants_in_K": 522, "least_lattice_thermal_conductivity_at_300_K_by_Cahill's_model_in_W/(m_K)": 1.24, "lattice_thermal_conductivity_at_300_K_by_Slack's_formula_in_W/(m_K)": null}, "structure": {"cell": {"a": 4.7, "c": 9.482}, "sites": [["Co", "2a", 0, 0, 0], ["Sb", "4e", 0, 0, 0.3326], ["O", "4f", 0.3056, 0.3056, 0], ["O", "8j", 0.3045, 0.3045, 0.3306]], "relaxed_in": "optB88-vdW", "starting_structure": "a measured one from the Crystallography Open Database"}, "notes_on_the_results": {"notes": ["Sound, from the elastic constants by VASP's optB88-vdW: in a polycrystal 6.71 km/s lengthwise and 3.64 in shear, from a bulk modulus of 173 GPa, a shear modulus of 83.6 GPa and a density of 6.32 g/cm³. Its acoustic impedance is 42.4 MRayl.", "The three waves' speeds in km/s are 5.90, 5.13 and 3.63 along a; 7.51, 3.63 and 3.63 along c. Over all directions they range from 2.41 to 7.51.", "Debye temperature: 522 K, from a mean speed of 3.98 km/s, which is over the single crystal's directions and weights the slowest waves most.", "Cahill's model gives 1.24 W/(m K) at 300 K for the conductivity that its lattice would have as a glass, which is roughly the least that it could have.", "In optB88-vdW it is a metal, whose electrons carry and scatter heat, so Slack's estimate is left out."]}, "run_times": {"this_calculation": ["The learned potential PET-OMat, finite-difference Hessian to precondition DFT's relaxation, 7 runs (36 atoms): 12 to 16 s each on 4 vCPUs (Intel Xeon), summing to 1.7 min.", "VASP, optB88-vdW relaxation in a fixed cell for the elastic constants, 7 runs (36 atoms, 432 k-points, spin-polarised): from 3.1 h (3 steps) to 10 h (5 steps) on 32 vCPUs, summing to 47 h.", "Together these used 1518 vCPU-hours."]}}